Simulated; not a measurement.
{"formula": "GaAlSb2", "space_group": "P-4m2", "property": "infrared spectrum", "method": {"name": "r²SCAN+rVV10, from the harmonic vibrations at Γ and the Born charges, with the response to a field in r²SCAN", "program": "dft", "known_error": "In our tests of r²SCAN on 200 measured infrared and Raman lines of 41 crystals, half of the frequencies were within 1.6% and nine in ten within 7%, soft ones worst, but no intensity was compared with a measurement."}, "notes": ["By symmetry, the optical modes are A1, seen in Raman spectra alone; and 2B2 + 3E, seen in both Raman and infrared spectra.", "The lines are at their harmonic, transverse frequencies. Stability away from Γ wasn't calculated. Intensities are areas, averaged over directions and for a mole of the formula as it's written. A relative one has the largest as 100, and is null where symmetry forbids the line. Brackets give the direction of the field that is absorbed. Only the main shares of the kinetic energy are given. A line with no motion named may still stretch bonds.", "The values leave out spin–orbit coupling.", "The remaining notes are on the crystal's structure and ground state.", "Without spin–orbit coupling, a narrow gap in r²SCAN+rVV10 of a compound of Sb, Te, Hg or Tl can be too wide as well as too narrow.", "With spin–orbit coupling a gap in r²SCAN+rVV10 is usually too narrow, so it needn't be nearer the real one than the gap without."], "structure": {"cell": {"a": 4.338, "c": 6.129}, "sites": [["Ga", "1a", 0, 0, 0], ["Al", "1c", 0.5, 0.5, 0.5], ["Sb", "2g", 0, 0.5, 0.2487]], "relaxed_in": "r²SCAN+rVV10", "starting_structure": "an ordered model of a disordered alloy, made by putting other elements into a structure from the Materials Project or the Crystallography Open Database and relaxing it with the learned potential PET-OMat"}, "values": {"infrared_active_lines": 5, "strongest_line_cm-1": 314, "its_intensity_km_per_mol": 281, "total_intensity_km_per_mol": 608, "highest_polar_longitudinal_frequency_cm-1": 340, "lines": [{"frequency_cm-1": 62, "symmetry": "E (⊥ c)", "relative_intensity": 0, "raman_active": true, "kinetic_energy": "Sb 71%, Ga 18%"}, {"frequency_cm-1": 159, "symmetry": "A1", "relative_intensity": null, "raman_active": true, "kinetic_energy": "Sb 100%"}, {"frequency_cm-1": 211, "symmetry": "E (⊥ c)", "relative_intensity": 40, "raman_active": true, "kinetic_energy": "Ga 60%, Sb 39%", "motion": "stretches Ga–Sb"}, {"frequency_cm-1": 217, "symmetry": "B2 (∥ c)", "relative_intensity": 28, "raman_active": true, "kinetic_energy": "Ga 79%, Sb 21%", "motion": "stretches Ga–Sb"}, {"frequency_cm-1": 314, "symmetry": "E (⊥ c)", "relative_intensity": 100, "raman_active": true, "kinetic_energy": "Al 81%, Sb 18%", "motion": "stretches Al–Sb"}, {"frequency_cm-1": 333, "symmetry": "B2 (∥ c)", "relative_intensity": 48, "raman_active": true, "kinetic_energy": "Al 92%", "motion": "stretches Al–Sb"}]}, "ground_state": {"method": "r²SCAN+rVV10", "program": "dft", "energy_above_hull_meV_per_atom": 4, "magnetic_order": "none"}, "notes_on_the_results": {"notes": ["The Born charges, as means over directions and each element's atoms, are 1.90 for Ga, 1.67 for Al and −1.79 for Sb."]}, "run_times": {"this_property": ["r²SCAN+rVV10 finite-difference Γ-point phonons with their ground state (4 atoms, 245 k-points): 20 s on 16 vCPUs (AMD EPYC).", "r²SCAN DFPT permittivity and Born charges with their ground state (4 atoms, 245 k-points, 1,568-point k-mesh for the density and further k-points of its own for the field's response): 80 s on 4 vCPUs (AMD EPYC).", "Together these used 11 vCPU-minutes."]}}